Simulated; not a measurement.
{"formula": "Ag2ZnSnTe4", "space_group": "I-4", "property": "point defect", "of": {"defect": "Sn on Zn's site"}, "method": {"name": "r²SCAN+rVV10 supercell at one k-point, searched from several starting structures in PBEsol, corrected for its size, and set against HSE06's band edges", "program": "VASP 6.6.1, with our DFT code for the band edges and the permittivity, and pydefect 0.10.1 for the correction"}, "notes": ["Charges from +2 to 0 were calculated, in a supercell of 48 atoms whose images lie 11.8 Å apart. There, at one mean-value k-point, away from Γ, VASP relaxed eleven defect structures with PBEsol, and then, with r²SCAN+rVV10, the best at each charge that the defect held. A relaxation stops, often at its first step in the second functional, once it is predicted to gain under 4 meV more in the first or 8 meV in the second, and that gain is counted. One that runs out of steps may have up to 50 meV left. The size correction (after Kumagai and Oba) uses a static permittivity of 11.2 to 11.9 by axis, from our DFT code's perturbation theory with r²SCAN. That functional gives this crystal a direct gap of only 0.45 eV, so the permittivity is a rough one, from a coarse k-mesh that avoids the points of high symmetry.", "The remaining notes are on the crystal's structure and ground state.", "The ground state's two gaps alone don't show whether spin–orbit coupling has inverted the bands.", "r²SCAN+rVV10 puts Cu's and Ag's filled d levels too high, so such a compound's gap is typically 0.6 to 1.1 eV too narrow, and can close.", "With spin–orbit coupling a gap in r²SCAN+rVV10 is usually too narrow, unless the bands are inverted, so it needn't be nearer the real one than the gap without."], "caution": "Some of these results are doubtful; see the notes after them.", "structure": {"cell": {"a": 6.388, "c": 12.38}, "sites": [["Ag", "2a", 0, 0, 0], ["Ag", "2c", 0, 0.5, 0.25], ["Zn", "2b", 0, 0, 0.5], ["Sn", "2d", 0, 0.5, 0.75], ["Te", "8g", 0.241, 0.2419, 0.3806]], "relaxed_in": "r²SCAN+rVV10", "starting_structure": "a calculated one, made by putting other elements into a structure from the Materials Project or the Crystallography Open Database and relaxing it with the learned potential PET-OMat"}, "values": {"host_band_gap_eV": 0.88, "stable_charges": [2, 1, 0], "further_charges_may_be_stable": true, "transition_levels": [{"charges": "+2/+1", "above_valence_band_eV": 0.34, "below_conduction_band_eV": 0.54}, {"charges": "+1/0", "above_valence_band_eV": 0.53, "below_conduction_band_eV": 0.35}], "formation_energy_with_fermi_level_at_valence_band_top_eV": {"+2": 0.39, "+1": 0.74, "0": 1.26}, "formation_energy_with_fermi_level_in_mid_gap_eV": 1.18, "growth_for_these_energies": {"favours_the_defect": "most", "chemical_potentials_from_elements_at_0_K_eV": {"Sn": -0.71, "Zn": -1.07}, "in_equilibrium_with": ["the phases into which the crystal would decompose, in its place", "elemental Te", "solid Ag₂Te from the Materials Project", "solid ZnTe from the Materials Project", "solid AgSnTe₂ (structure by analogy)"]}, "unpaired_electrons": {"+2": 0, "+1": 1, "0": 0}, "capture_of_a_carrier": {"charge_before": 0, "captures": "hole", "zero_phonon_line_eV": 0.53, "relaxation_energy_eV": 0.31, "mean_phonon_energy_meV": 10, "huang_rhys_factor": null, "classical_barrier_to_nonradiative_capture_eV": 0.04, "emission_peak_if_radiative_eV": null, "emission_width_at_300_K_eV": null}}, "ground_state": {"method": "r²SCAN+rVV10", "program": "our DFT code", "energy_above_hull_meV_per_atom": 18, "magnetic_order": "none"}, "notes_on_the_results": {"notes": ["Aligned by the mean electrostatic potential, HSE06's valence-band top lies 0.27 eV below r²SCAN+rVV10's, and its conduction-band bottom 0.19 eV above r²SCAN+rVV10's, whose gap is 0.42 eV with the supercell's settings. These values leave out spin–orbit coupling, which narrows the ground state's gap by 0.18 eV. Unless it is said below, a deep level stays put while those edges move, so its depth changes by that edge's shift.", "At a charge of +2, it has 4 Te at 2.82 Å, where Zn had 4 Te at 2.63 Å. At a charge of +1, with one unpaired electron and 76% of the atoms' spin on four Te and one Sn, it has 4 Te at 2.91 Å, where Zn had 4 Te at 2.63 Å. At a charge of 0, it has 4 Te at 2.97 to 3.02 Å, where Zn had 4 Te at 2.63 Å, and lies 0.7 Å off the site, and one Te atom has moved 0.9 Å away from the defect's site.", "These energies put the crystal 18 meV per atom above its competing phases of other formulas, which is within the functional's error, so it is taken as level with them, which narrows the chemical potentials' range or fixes them.", "At a charge of 0 the defect can capture a hole from the valence-band top, which frees 0.53 eV. The atoms then move, by 17.1 amu^½ Å in mass-weighted distance, and give 0.31 eV to phonons, so the emission peaks at 0.22 eV. By the forces that set off that motion, the phonons' mean energy is 10 meV, and so the Huang–Rhys factor is 29. That makes the band 0.13 eV wide at half its height in the cold, and 0.30 eV at 300 K. The two states' parabolas cross 0.04 eV up, which is the classical barrier to capture without light. Any error in HSE06's gap passes into these energies. Stiff modes rule the phonons' mean energy, and far softer ones the atoms' motion, so that Huang–Rhys factor can't be trusted. By these energies so much of what the capture frees goes to phonons that it would hardly give light, so its peak and width are only for information. In our tests in GaN, this method's emission peaks were 0.15 to 0.9 eV too low.", "No run was made at a negative charge, since the search stops where PBEsol shows no level of the defect's own for more electrons, so such a state isn't ruled out.", "These further numbers aren't settled. At a charge of +1 the search for a trapped electron found one that is bound by 0.52 eV, but only 20% of it lies on its leading atom. The distortion that traps the electron costs 0.21 eV, so that its light would peak at 0.15 eV.", "The charge +1 is stable by only 0.09 eV, which is within this method's error, so it may not be stable at all. Only the nearest neighbours are listed, so longer bonds may be left out."], "on_the_method": {"known_error": "This sort of defect wasn't checked systematically, but donors' levels deeper than 0.1 eV were 0.4 eV from measured ones on average, and anion vacancies' 0.6 eV; formation energies were 0.5 eV off for Schottky and Frenkel pairs, nearly all in halides, and a like calculation of neutral oxygen vacancies was 0.8 eV off."}}, "run_times": {"this_property": ["Our DFT code, r²SCAN single point, 2 runs (8 atoms): 10 s (36 k-points) and 22 s (144 k-points) on 4 vCPUs.", "Our DFT code, r²SCAN single point with band energies, 2 runs (8 atoms, 5×5×5 k-mesh): 15 s (bands at 3 k-points) and 41 s (bands at 80 k-points) on 4 vCPUs.", "Our DFT code, HSE06 single point with band energies (8 atoms, 75 k-points, bands at 1 k-point): 80 s on 16 vCPUs (AMD EPYC).", "Our DFT code, HSE06 single point (8 atoms, 75 k-points): 65 s on 16 vCPUs (AMD EPYC).", "Our DFT code, r²SCAN single point with band energies (8 atoms, 75 k-points, bands at 4 k-points): 7 s on 4 vCPUs (Intel Xeon 6975P-C).", "Our DFT code, r²SCAN DFPT permittivity and Born charges with their ground state (8 atoms, 32 k-points): 1.8 min on 16 vCPUs (AMD EPYC).", "Our DFT code, r²SCAN DFPT Γ-point phonons with their ground state (8 atoms, 32 k-points): 62 min on 4 vCPUs (Intel Xeon Platinum 8488C).", "pydefect, finite-size charge corrections, 15 runs: 2 to 3 s each on 4 vCPUs (AMD EPYC), summing to 41 s.", "Its runs, timed or not, include those on the perfect crystal, and any on an element, but not those behind its hull of competing phases."]}}